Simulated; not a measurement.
{"formula": "HfZr2Rh2CuAl3", "space_group": "Amm2", "property": "plasma frequency and Fermi velocity", "method": {"name": "r²SCAN", "program": "The DFT code and BoltzTraP2 26.3.1", "known_error": "In our tests on 28 metals, its plasma frequencies missed the measured ones by 13% in the median and were mostly too high, most of all in the magnets Fe and FeSn, at 1.7 and 2.6 times the measured."}, "notes": ["BoltzTraP2 interpolated the bands from 591 irreducible k-points. The sums over the Fermi surface are at 300 K, without spin–orbit coupling. The plasma frequency is Drude's, unscreened. All electrons are taken to have one mean free path λ, which isn't calculated. Correlations that make electrons heavier are left out."], "structure": {"cell": {"a": 3.396, "b": 12.408, "c": 7.186}, "sites": [["Hf", "2a", 0, 0, 0], ["Zr", "4d", 0, 0.202, 0.3949], ["Rh", "4e", 0.5, 0.1652, 0.0961], ["Cu", "2a", 0, 0, 0.5973], ["Al", "2b", 0.5, 0, 0.3427], ["Al", "4e", 0.5, 0.1265, 0.7244]], "relaxed_in": "r²SCAN", "starting_structure": "a calculated one from the Open Quantum Materials Database"}, "values": {"plasma_frequency_eV": 3.38, "rms_fermi_velocity_1e5_m_per_s": 5.17, "resistivity_times_mean_free_path_1e-16_ohm_m2": 25.1, "lowest_plasma_frequency_eV": 1.67, "highest_plasma_frequency_eV": 5.34, "resistivity_times_mean_free_path_along_best_axis_1e-16_ohm_m2": 10.9, "resistivity_times_mean_free_path_along_worst_axis_1e-16_ohm_m2": 74.5}, "ground_state": {"method": "r²SCAN", "program": "dft", "energy_above_hull_meV_per_atom": 9, "magnetic_order": "none"}, "notes_on_the_results": {"notes": ["The plasma frequency is 5.34 eV along a, 1.74 along b and 1.67 along c, with a root mean square of 3.38. On their own k-mesh, these sums have 0.28 states per eV and atom at the Fermi level.", "The resistivity times λ is 10.9 × 10⁻¹⁶ Ω m² along a, 69.7 along b and 74.5 along c, with a harmonic mean of 25.1."]}, "run_times": {"this_property": ["r²SCAN single point with band energies (9 atoms, 288 k-points, bands at 92 k-points): 29 s on 4 vCPUs (AMD EPYC).", "r²SCAN single point with band energies, 4 runs (9 atoms, 288 k-points): from 14 s (bands at 228 k-points) to 26 s (bands at 320 k-points) on 16 vCPUs (AMD EPYC), summing to 83 s.", "BoltzTraP2, band interpolation and Boltzmann transport, 3 runs (9 atoms, 5 bands): from 4 s (92 irreducible k-points) to 4 s (591 irreducible k-points) on 4 vCPUs (AMD EPYC), summing to 12 s.", "Together these used 25 vCPU-minutes."]}}